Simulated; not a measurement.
{"property": "XPS core-level shifts at a defect", "host": "monoclinic ZrO₂", "formula": "ZrO2", "space_group": "P2_1/c", "defect": "an interstitial C", "symbol": "C_i(+2)", "charge": 2, "series": ["Core-level shifts of C in monoclinic ZrO₂", "Core-level shifts of the host's atoms around an interstitial guest in monoclinic ZrO₂"], "method": "Every value is calculated by DFT, and not measured, in the plane-wave PAW program VASP 6.6.1. The cell has 144 sites, on a lattice from r²SCAN in our DFT code, with one mean-value k-point, a cutoff of 410 eV and the PAW files C, O and Zr_sv. The start is the lowest state of this charge in an earlier search of many sites, shapes and spins, in r²SCAN and HSE06. Its relaxation is in the meta-GGA r²SCAN, as a closed shell. That state's bonds, charges and core levels are used to choose at most three atoms, within 5.5 Å of the defect. On that structure, r²SCAN, the screened hybrid HSE06 and the GGA PBEsol give each one's binding energy as the difference of two total energies (ΔSCF), without and with a whole core hole. Its electron leaves the cell, the valence electrons relax, and the atoms and the other core electrons are held. The hole has no spin, and there is no spin–orbit coupling. Such an energy holds a constant of the PAW file, so only its shift is given, from a reference in the same supercell. Our own code aligns each cell with the perfect one by its far atoms' core levels, and takes out the potential of a charged defect's images, as Kumagai and Oba's point charges (Phys. Rev. B 89, 195205) in the crystal's calculated static permittivity. Bader charges are from critic2, with the smooth valence density summed in the whole density's basins, so they can differ from all-electron ones. The warm-ups start from neutral atoms' density, which in a charged cell draws a harmless warning from VASP's mixer (BRMIX).", "definitions": "A positive shift is to a higher binding energy. It's that between two peaks of one sample, with one Fermi level, in the limit of few defects. A defect that moves the Fermi level also moves all the peaks together, which isn't counted. A charged defect's own potential is counted, with no screening by free carriers or by a nearby defect of the other sign. The initial-state part is from the Kohn–Sham core level in the ground state, and the screening part is the rest, which is negative where the electrons screen the hole better than at the reference. The final state is the one that an SCF with a closed shell reached, and there are no satellites, widths or intensities. Few atoms lie beside a dilute defect, so a shift doesn't show that its peak could be seen. A small v is a vacancy.", "lab_check": "This method missed its lab check, whose mark was a mean miss of 25%. On 36 shifts of a host's atom with one or two known bonds changed, r²SCAN's mean miss was 0.63 eV, or 56% of the measured shifts' mean size (59% in HSE06 and 52% in PBEsol). Of the 34 that were measured at 0.3 eV or more, it gave 33 the right sign and 1 almost no shift, but it gave the smaller shift of Si–H in silicon the wrong sign. All are lines of O, C, Si, Ge or As, so no metal's line was checked, and none was measured at a lone defect in a bulk crystal. They are of the same bond at a surface, at an interface or in a film, where its strain, screening and charge differ. Our shift was too large in 13 of the 14 where our defect was charged (mostly O–H), and too small in 15 of the 22 where it was neutral. On 6 shifts between two forms of a guest, mostly in heavily doped or implanted samples, r²SCAN's mean miss was 2.55 eV (89%), with every sign right. Most of that miss is from two shifts in SiO₂ between forms of opposite charge, which it made about 2.5 times too large.", "known_error": "In our tests in r²SCAN, a cell about twice as large moved 35 shifts at 16 charged defects by a mean 0.02 eV (1.5% of their mean size) and at most 0.08, and 12 shifts at 6 neutral ones by a mean 0.04 eV (6%) and at most 0.15, at a deep defect in silicon. A cutoff of 600 eV with harder PAW files for the light elements moved 20 shifts by a mean 0.01 eV (0.7%). Like atoms' core levels in the perfect cells differ by up to 0.04 eV, and mostly by under 0.01, so a shift of under 0.1 eV means little. Searching 47 defects again, with three times the random moves, found a state that was over 0.1 eV lower at 5 of their 154 stable charges (3%), all in oxides.", "lines": [{"line": "C 1s", "atom": "C1", "which": "the defect's own C", "neighbours_in_r²SCAN": "2 O at 1.31 to 1.33 Å and 2 Zr at 2.37 to 2.64 Å", "Bader_charge_in_r²SCAN_e": 1.17, "against": "the line of C_i(+4) in the same crystal", "note": "With the hole the lowest empty level lies only 0.15 eV in r²SCAN and 0.12 eV in PBEsol above the highest filled one, at this k-point. So some charge may have fallen towards that hole, or another final state may lie close by, and this shift is less sure. With the hole in the reference the lowest empty level lies only 0.03 eV in r²SCAN and 0.03 eV in PBEsol above the highest filled one, at this k-point. So some charge may have fallen towards that hole, or another final state may lie close by, and this shift is less sure.", "shift_eV": {"r²SCAN": -3.63, "HSE06": -3.61, "PBEsol": -3.35}, "agreement_between_methods": "The three methods agree on the sign. They span 0.28 eV, or 8% of their mean size.", "parts_in_r²SCAN_eV": {"initial_state": -3.21, "screening": -0.42}, "alignment_and_images_included_in_r²SCAN_eV": -0.33, "reference_sites_in_r²SCAN": [{"neighbours": "3 O at 1.28 to 1.29 Å and 3 Zr at 2.48 to 2.87 Å", "Bader_charge_e": 2.27}]}, {"line": "O 1s", "atom": "O2", "which": "the O whose bonds the defect changes most, or one of several such, which is on or near a site of its own, 1.3 Å from the nearest part of the defect", "neighbours_in_r²SCAN": "1 C at 1.31 Å and 3 Zr at 2.27 to 2.50 Å", "Bader_charge_in_r²SCAN_e": -1.31, "against": "the line of O on the same kind of site in the perfect crystal", "shift_eV": {"r²SCAN": 3.46, "HSE06": 3.58, "PBEsol": 3.32}, "shift_from_the_mean_line_of_all_its_sites_eV": {"r²SCAN": 3.24, "HSE06": 3.33, "PBEsol": 3.1}, "agreement_between_methods": "The three methods agree on the sign. They span 0.26 eV, or 8% of their mean size.", "parts_in_r²SCAN_eV": {"initial_state": 2.97, "screening": 0.49}, "alignment_and_images_included_in_r²SCAN_eV": 0.37, "reference_sites_in_r²SCAN": [{"share": 0.5, "neighbours": "4 Zr at 2.15 to 2.27 Å", "Bader_charge_e": -1.36, "shift_from_the_mean_eV": 0.22}, {"is_this_atom's": true, "share": 0.5, "neighbours": "3 Zr at 2.05 to 2.16 Å", "Bader_charge_e": -1.3, "shift_from_the_mean_eV": -0.22}]}, {"line": "Zr 3d", "atom": "Zr8", "which": "the Zr whose bonds the defect changes most, or one of several such, which is on or near a site of its own, 2.6 Å from the nearest part of the defect", "neighbours_in_r²SCAN": "7 O at 2.03 to 2.28 Å and 1 C at 2.64 Å", "Bader_charge_in_r²SCAN_e": 2.62, "against": "the line of Zr in the perfect crystal", "shift_eV": {"r²SCAN": 0.64, "HSE06": 0.69, "PBEsol": 0.61}, "agreement_between_methods": "The three methods agree on the sign. They span 0.08 eV, or 12% of their mean size.", "parts_in_r²SCAN_eV": {"initial_state": 0.65, "screening": -0.01}, "alignment_and_images_included_in_r²SCAN_eV": 0.37, "reference_sites_in_r²SCAN": [{"neighbours": "7 O at 2.05 to 2.27 Å", "Bader_charge_e": 2.66}]}], "structure_in_r²SCAN": {"shape": "One C lies between the sites, with 2 O at 1.31 to 1.33 Å and 2 Zr at 2.37 to 2.64 Å.", "largest_force_eV_per_Å": 0.02, "triplet_above_the_closed_shell_at_this_structure_and_k_point_eV": 2.53, "nearest_and_most_shifted_atoms": {"columns": "atom, x, y and z (Å from the defect's middle), Bader charge (e), and initial-state shift (eV; C 1s, O 1s and Zr 3d) from its own site in the perfect crystal, or for one of the defect's own atoms from its reference", "rows": ["C1 0.000 0.000 0.000 +1.17 -3.21", "O2 0.288 0.863 -0.947 -1.31 +2.97", "O3 0.660 -1.137 -0.206 -1.32 +2.81", "Zr4 -1.239 0.377 1.981 +2.63 +0.06", "O5 -2.057 -1.168 0.629 -1.33 +0.25", "O6 0.447 -0.767 2.388 -1.28 +0.34", "O7 -0.192 2.115 1.443 -1.28 +0.15", "Zr8 2.387 -0.011 -1.126 +2.62 +0.65", "O9 -1.501 -1.163 -1.988 -1.36 +0.44", "O10 -2.457 1.458 0.388 -1.35 +0.26", "Zr11 -0.940 2.727 -0.516 +2.66 +0.49", "Zr12 -1.002 -2.724 -0.599 +2.64 +0.48", "O13 2.744 1.443 0.368 -1.35 +0.44", "O14 1.323 -0.694 -2.827 -1.31 +0.58", "O15 -1.850 1.546 -2.203 -1.35 +0.45", "Zr16 1.656 -2.255 1.687 +2.66 +0.54", "Zr17 -0.451 0.347 -3.281 +2.66 +0.59", "O18 3.141 -1.119 0.560 -1.36 +0.64", "O19 3.175 1.516 -2.267 -1.34 +0.65", "O20 3.742 -1.195 -2.056 -1.33 +0.63"]}, "references": {"C_i(+4)": "One C lies between the sites, with 3 O at 1.28 to 1.29 Å and 3 Zr at 2.48 to 2.87 Å."}, "primitive_cell_Å": ["5.1534 0.0000 -0.0098", "0.0000 5.2249 0.0000", "-0.8617 0.0000 5.2606"], "supercell_matrix": [[-1, -2, -1], [1, -2, 1], [-2, 1, 1]], "nearest_image_Å": 12.5}, "run_times": ["r²SCAN relaxation in VASP, with core levels and a triplet's single point, 2 runs (145 atoms): 816 to 2,611 s each on 16 vCPUs (AMD EPYC).", "r²SCAN relaxation of the perfect cell in VASP, with core levels and Bader charges (144 atoms): 405 s on 16 vCPUs (AMD EPYC).", "r²SCAN single point in VASP, and its Bader charges in critic2, 3 runs (144 to 145 atoms): 184 to 344 s each on 16 vCPUs (AMD EPYC, Intel Xeon).", "r²SCAN single points without a core hole and with each, in VASP, from a semilocal warm-up, 4 runs (144 to 145 atoms): 577 to 2,167 s each on 16 vCPUs (AMD EPYC, Intel Xeon).", "HSE06 single point without a core hole, in VASP, from a semilocal warm-up, 3 runs (144 to 145 atoms): 875 to 1,571 s each on 16 vCPUs (AMD EPYC).", "HSE06 single point with a core hole, in VASP, from a semilocal warm-up, 7 runs (144 to 145 atoms): 1,025 to 1,860 s each on 16 vCPUs (AMD EPYC).", "PBEsol single points without a core hole and with each, in VASP, from a semilocal warm-up, 4 runs (144 to 145 atoms): 239 to 729 s each on 16 vCPUs (AMD EPYC).", "PBEsol single point without a core hole, in VASP, from a semilocal warm-up (144 atoms): 140 s on 16 vCPUs (AMD EPYC)."]}